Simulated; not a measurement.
{"formula": "LaSc3Fe", "space_group": "Pm-3m", "property": "plasma frequency and Fermi velocity", "method": {"name": "r²SCAN", "program": "The DFT code and BoltzTraP2 26.3.1", "known_error": "In our tests on 28 metals, its plasma frequencies missed the measured ones by 13% in the median and were mostly too high, most of all in the magnets Fe and FeSn, at 1.7 and 2.6 times the measured."}, "notes": ["BoltzTraP2 interpolated the bands from 525 irreducible k-points. The sums over the Fermi surface are at 300 K, without spin–orbit coupling, averaged over magnetic domains. The plasma frequency is Drude's, unscreened. All electrons are taken to have one mean free path λ, which isn't calculated. Correlations that make electrons heavier are left out.", "These are the figures of the magnetic order that is given, and can change much with that order.", "The remaining notes are on the crystal's structure and ground state.", "r²SCAN puts the magnetic metals Cr, Fe and Co too low in energy beside many of their compounds, so one that has been made can seem unstable, most of all where that element is among its competing phases.", "r²SCAN can give a metal moments that are too large, or that the real one lacks, and can choose the wrong order."], "values": {"plasma_frequency_eV": 2.78, "rms_fermi_velocity_1e5_m_per_s": 2.78, "resistivity_times_mean_free_path_1e-16_ohm_m2": 19.2}, "structure": {"cell": {"a": 4.983}, "sites": [["La", "1a", 0, 0, 0], ["Sc", "3c", 0, 0.5, 0.5], ["Fe", "1b", 0.5, 0.5, 0.5]], "relaxed_in": "r²SCAN", "starting_structure": "a calculated one from the Alexandria database"}, "ground_state": {"method": "r²SCAN", "program": "dft", "energy_above_hull_meV_per_atom": 127, "magnetic_order": "antiferromagnetic"}, "notes_on_the_results": {"notes": ["On their own k-mesh, these sums have 0.95 states per eV and atom at the Fermi level."]}, "run_times": {"this_property": ["r²SCAN single point with band energies, 7 runs (10 atoms, 432 k-points, spin-polarised): from 29 s (bands at 40 k-points) to 65 s (bands at 525 k-points) on 16 vCPUs (AMD EPYC), summing to 5.2 min.", "BoltzTraP2, band interpolation and Boltzmann transport, 4 runs (10 atoms): from 4 s (16 bands, 40 irreducible k-points) to 7 s (16 bands, 525 irreducible k-points) on 4 vCPUs (AMD EPYC), summing to 22 s.", "Together these used 85 vCPU-minutes."]}}